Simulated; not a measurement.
{"formula": "La3Y2", "space_group": "R-3m", "property": "orbital make-up of the electronic states", "method": {"name": "r²SCAN, with Löwdin's projections of the states", "program": "our DFT code", "known_error": "In our tests on 61 crystals, our DFT code and VASP agreed within 0.05 eV on a centre and 1 point on a share nine times in ten, but another choice of orbitals often changes a share by 10 to 60% of itself, and typically moves a centre by 0.1 eV, or by 0.3 for an early metal's d and 0.7 for a metal's p."}, "notes": ["Our DFT code projects the states on free atoms' orbitals, made orthogonal by Löwdin's method, and our own script averages over energy, so counts and shares are approximate.", "The remaining notes are on the crystal's structure and ground state.", "r²SCAN can give a metal moments that are too large, or that the real one lacks, and can choose the wrong order."], "caution": "Some of these results are doubtful; see the notes after them.", "structure": {"cell": {"a": 3.735, "c": 45.076}, "sites": [["La", "3a", 0, 0, 0], ["La", "6c", 0, 0, 0.2008], ["Y", "6c", 0, 0, 0.3995]], "relaxed_in": "r²SCAN", "starting_structure": "a calculated one from the Alexandria database"}, "values": {"filled_shells": null, "shares_at_the_fermi_level_percent": null}, "ground_state": {"method": "r²SCAN", "program": "our DFT code", "energy_above_hull_meV_per_atom": 13, "magnetic_order": "ferromagnetic", "kind_of_order_is_decided_in_this_method": false}, "notes_on_the_results": {"notes": ["A run for this analysis departs from the ground state's: a moment differs by 0.72 μB. So one of the two isn't converged, or they are in different states. For that reason its figures, which follow, don't count as the crystal's values. Filled states per atom, of the shells that this analysis covers, with their centre, and in brackets their mean energies around the 10% and the 90% mark: La 5d, 2.4 electrons at −0.88 eV (−1.77 to −0.17); La 4f, 0.1 electrons at −0.49 eV (−1.23 to −0.06); Y 4d, 1.9 electrons at −0.76 eV (−1.71 to −0.13). Energies are from the Fermi level, and states are counted down to −12 eV, or −17 for La 5d and Y 4d. A shell may have gaps between its marks, and a little weight in a distant band can pull either one far out. The d shells of La and Y are wide enough to take in part of their neighbours' states, so their counts can be too high. The f shell of La is empty in the free atom, so what is counted in it is mixed in from other states, and depends much on the projection.", "A run for this analysis departs from the ground state's: a moment differs by 0.72 μB. So one of the two isn't converged, or they are in different states. For that reason its figures, which follow, don't count as the crystal's values. States at the Fermi level, per eV and per atom of each element: La 5d 0.905, La 4f 0.111 and Y 4d 0.911. So the states there are 51% La 5d, 6% La 4f, 34% Y 4d and 8% in other orbitals. The d shells of La and Y are wide enough to take in part of their neighbours' states, so their shares can be too high. The f shell of La is empty in the free atom, so its share depends much on the projection. All the states, of both spins, per eV and atom: 1.059 at the Fermi level. Below it they average 1.660 over 0.3 eV and 1.479 over 1.5 eV, and above it 1.264 and 1.666. Within 1.5 eV of the Fermi level, and averaged over about 0.1 eV, that density is highest (1.96) at +1.15 eV. It is lowest (1.06) at the lower end of that range.", "The remaining notes are on the crystal's structure and ground state.", "In its magnetic order, a distortion shifts atoms by up to 0.02 Å, which is averaged out in the structure that is given."]}, "run_times": {"this_property": ["Our DFT code, r²SCAN single point with density of states, 4 runs (5 atoms, 20×20×20 k-mesh for the density of states, spin-polarised): from 4.2 min (11×11×11 k-mesh) to 12 min (17×17×17 k-mesh) on 16 vCPUs (AMD EPYC), summing to 31 min."]}}